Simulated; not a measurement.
{"material": "amorphous Ta₆₅Bi₁₃Si₉Te₁₃ oxide", "family": "optical oxide films and glasses", "design": {"base": "Ta", "second": "Te", "second_percent": 13, "third": "Bi", "third_percent": 13, "fourth": "Si", "fourth_percent": 9}, "nominal_atomic_percent": {"Bi": 3.99, "O": 69.33, "Si": 2.76, "Ta": 19.94, "Te": 3.99}, "method": "One cell of this glass, which learned potentials quenched from the melt and DFT then relaxed. One cell's values scatter about the glass's. Springs kept the hot anions from pairing. So fast a quench leaves more disorder than a real glass has, and the composition may really crystallise or unmix. VASP then calculated the cells in r²SCAN+rVV10 at one k-point, without spin. A cell counts as relaxed if no force is over 0.15 eV/Å. A learned potential proposes how the ions follow a strain or a field, and directions in which it slides are pinned. That can leave one cell's modulus a fifth too high. The moduli are Voigt's averages, an upper bound. Neighbours are counted within 1.32 times the cation's usual distance to its three nearest anions, and their means are over the cations. The mean bond length averages each kind of bond's median. The formation energy is from the elements' crystals and molecules, whose runs had their own cutoff and k-meshes, with no correction. The electrons' responses are plain r²SCAN's. The spectrum is of independent electrons on a finer mesh, with the empty bands raised by HSE06's shift. Tauc's line is fitted where α is 30,000 to 200,000 per cm, and no gap is given where it ends well below the cells' lowest transitions. The index is at 633 nm, from ε∞ in a finite field, with that spectrum's dispersion.", "check_against_measurements": {"summary": "Against measurements on dense films and bulk glasses of oxides and oxynitrides, this method's mean error, and its root-mean-square error in a change, were: density 1% low and 5% (45 cases); Young's modulus 18% low and 21% (29 cases); index 1% high and 3% (34 cases); dielectric constant κ 3% low and 37% (76 cases); Tauc gap 13% low and 23% (31 cases, and 1 with no value). Over amorphous materials of all sorts, they were 1% high and 2% for 50 bond lengths, and 1% high and 13% for 53 coordination numbers. No formation energy or thermal conductivity was compared.", "properties": {"density": {"bar": "met", "least_change_taken_as_resolved": "12%"}, "Young's modulus": {"bar": "missed, with an error in a change of 21% (23% among films), against a bar of 11% and 64% for predicting no change", "least_change_taken_as_resolved": "26%"}, "refractive index": {"bar": "missed, with an error in a change of 4.1% among films, against a bar of 3.5% and 19% for predicting no change", "least_change_taken_as_resolved": "7%"}, "dielectric constant κ": {"bar": "missed, with an error in a change of 37% (45% among films), against a bar of 15% and 90% for predicting no change", "least_change_taken_as_resolved": "57%"}, "Tauc gap": {"bar": "missed, with an error in a change of 23%, against a bar of 9% and 39% for predicting no change", "least_change_taken_as_resolved": "26%"}, "mean bond length": {"bar": "missed, with an error in a change of 2.7% among films, against a bar of 2% and 22% for predicting no change", "least_change_taken_as_resolved": "4%"}, "mean coordination number": {"bar": "missed, with an error in a change of 13% (15% among films), against a bar of 10% and 69% for predicting no change", "least_change_taken_as_resolved": "17%"}}}, "atoms_in_the_cell": {"Bi": 4, "O": 70, "Si": 3, "Ta": 20, "Te": 4}, "density_g_per_cm3": 7.122, "youngs_modulus_gpa": 84.618, "mean_coordination": 5.484, "mean_bond_length_angstrom": 2.02, "formation_energy_ev_per_atom": -2.666, "static_dielectric_constant": 20.605, "refractive_index": 2.113, "tauc_gap_ev": 4.447, "bulk_modulus_gpa": 51.938, "shear_modulus_gpa": 34.441, "electronic_dielectric_constant": 4.27, "hse06_gap_between_levels_at_gamma_ev": 4.357, "failures": [], "structure_from_the_learned_potential": {"cubic_cell_side_angstrom": 11.276, "positions_angstrom": {"Bi": [[7.166, 4.308, 0.115], [9.051, 1.932, 2.44], [3.744, 3.746, 6.373], [8.962, 4.887, 8.205]], "O": [[5.49, 2.162, 7.846], [1.923, 5.023, 7.349], [5.19, 5.686, 10.938], [7.914, 9.272, 6.68], [9.778, 9.425, 4.833], [10.233, 2.065, 4.217], [7.053, 0.536, 1.206], [2.139, 2.462, 7.843], [0.252, 0.533, 7.906], [6.224, 7.374, 7.56], [10.528, 9.124, 9.845], [1.575, 7.717, 10.76], [7.006, 5.022, 9.229], [0.433, 3.753, 11.243], [1.368, 8.891, 5.617], [2.504, 7.862, 2.641], [2.199, 0.653, 1.952], [9.288, 7.015, 8.664], [4.998, 6.926, 2.313], [4.252, 2.406, 3.806], [6.329, 0.639, 9.786], [4.822, 11.212, 2.747], [5.175, 3.029, 10.43], [7.907, 5.465, 6.333], [6.001, 3.186, 5.621], [6.755, 9.666, 4.279], [8.522, 2.286, 10.989], [0.466, 9.172, 1.297], [3.249, 10.798, 4.815], [2.621, 5.79, 1.013], [1.997, 6.381, 4.756], [4.066, 8.448, 0.322], [0.383, 5.673, 2.235], [8.134, 2.529, 7.356], [0.886, 7.769, 8.188], [0.045, 7.768, 3.36], [2.782, 4.33, 9.93], [4.294, 5.126, 4.496], [8.981, 0.355, 9.055], [0.527, 2.87, 2.36], [3.671, 6.879, 9.254], [1.391, 10.722, 10.183], [9.16, 10.533, 0.218], [10.707, 3.007, 8.32], [8.206, 0.111, 3.471], [0.177, 5.408, 9.224], [1.385, 1.996, 10.112], [11.058, 6.525, 6.009], [0.549, 4.093, 4.655], [10.736, 6.831, 0.25], [3.009, 2.854, 0.961], [5.099, 4.179, 1.841], [4.748, 5.051, 7.623], [7.149, 2.695, 3.108], [6.631, 9.098, 1.457], [11.116, 0.787, 0.704], [3.793, 0.912, 9.401], [6.827, 5.347, 3.782], [1.687, 1.696, 4.42], [9.248, 4.166, 1.839], [3.204, 7.745, 6.895], [4.349, 8.257, 4.746], [9.452, 5.802, 4.041], [2.644, 10.537, 7.525], [9.496, 0.457, 6.156], [5.165, 9.786, 7.091], [9.179, 4.867, 10.538], [7.408, 6.421, 0.882], [6.131, 7.842, 10.021], [6.889, 0.668, 6.009]], "Si": [[6.687, 2.152, 6.689], [5.171, 1.754, 9.436], [0.437, 2.617, 3.981]], "Ta": [[5.946, 7.494, 0.68], [6.552, 10.573, 2.603], [10.404, 4.914, 0.644], [1.2, 3.748, 9.045], [1.224, 7.278, 1.435], [3.792, 6.866, 3.741], [5.483, 6.158, 8.904], [1.58, 6.772, 6.744], [1.289, 2.029, 0.829], [11.069, 10.272, 11.245], [3.249, 0.871, 3.49], [10.877, 7.291, 9.524], [0.057, 5.872, 4.246], [3.741, 4.459, 0.311], [8.157, 10.64, 5.3], [9.828, 1.352, 7.764], [1.994, 0.628, 8.732], [3.497, 9.499, 6.201], [7.968, 0.597, 10.777], [5.727, 3.75, 3.579]], "Te": [[0.266, 9.482, 4.193], [7.855, 6.502, 4.831], [3.138, 8.519, 9.995], [6.677, 9.131, 8.098]]}}, "structure_relaxed_by_dft": {"cubic_cell_side_angstrom": 11.288, "positions_angstrom": {"Bi": [[7.196, 4.324, 0.129], [9.055, 1.939, 2.445], [3.726, 3.735, 6.375], [8.971, 4.892, 8.209]], "O": [[5.504, 2.165, 7.864], [1.934, 5.022, 7.365], [5.2, 5.694, 10.946], [7.923, 9.291, 6.698], [9.8, 9.434, 4.844], [10.24, 2.067, 4.247], [7.079, 0.552, 1.222], [2.156, 2.468, 7.849], [0.258, 0.547, 7.915], [6.221, 7.389, 7.563], [10.541, 9.133, 9.862], [1.597, 7.728, 10.775], [7.007, 5.026, 9.233], [0.423, 3.755, 11.23], [1.367, 8.91, 5.621], [2.511, 7.875, 2.644], [2.182, 0.639, 1.924], [9.292, 7.034, 8.677], [5.017, 6.936, 2.326], [4.256, 2.405, 3.81], [6.339, 0.649, 9.811], [4.825, 11.229, 2.731], [5.159, 3.035, 10.45], [7.915, 5.483, 6.332], [6.008, 3.194, 5.63], [6.753, 9.68, 4.289], [8.542, 2.29, 11.018], [0.468, 9.172, 1.301], [3.239, 10.813, 4.799], [2.628, 5.793, 1.029], [2.004, 6.394, 4.768], [4.066, 8.423, 0.341], [0.374, 5.677, 2.241], [8.145, 2.543, 7.371], [0.904, 7.793, 8.217], [0.049, 7.782, 3.381], [2.777, 4.345, 9.962], [4.292, 5.115, 4.491], [9.009, 0.361, 9.081], [0.482, 2.867, 2.332], [3.662, 6.89, 9.268], [1.391, 10.734, 10.195], [9.167, 10.531, 0.238], [10.726, 3.017, 8.328], [8.234, 0.096, 3.476], [0.183, 5.429, 9.214], [1.405, 2.009, 10.117], [11.083, 6.53, 6.035], [0.556, 4.104, 4.633], [10.768, 6.82, 0.247], [3.002, 2.859, 0.978], [5.107, 4.186, 1.847], [4.744, 5.05, 7.637], [7.139, 2.68, 3.12], [6.647, 9.11, 1.453], [11.11, 0.798, 0.673], [3.801, 0.906, 9.415], [6.846, 5.341, 3.803], [1.686, 1.705, 4.388], [9.22, 4.177, 1.844], [3.213, 7.761, 6.9], [4.344, 8.272, 4.742], [9.467, 5.797, 4.061], [2.65, 10.556, 7.521], [9.511, 0.453, 6.173], [5.175, 9.801, 7.077], [9.201, 4.876, 10.553], [7.421, 6.43, 0.884], [6.123, 7.854, 10.03], [6.903, 0.675, 6.014]], "Si": [[6.693, 2.158, 6.701], [5.176, 1.756, 9.452], [0.426, 2.624, 3.965]], "Ta": [[5.948, 7.505, 0.68], [6.559, 10.582, 2.608], [10.421, 4.906, 0.671], [1.213, 3.766, 9.052], [1.241, 7.27, 1.427], [3.792, 6.87, 3.742], [5.482, 6.169, 8.911], [1.585, 6.788, 6.778], [1.287, 2.024, 0.808], [11.077, 10.279, 11.264], [3.245, 0.87, 3.465], [10.885, 7.297, 9.542], [0.068, 5.896, 4.26], [3.772, 4.449, 0.321], [8.177, 10.657, 5.303], [9.841, 1.365, 7.778], [2.0, 0.62, 8.737], [3.495, 9.51, 6.188], [7.981, 0.597, 10.799], [5.727, 3.75, 3.601]], "Te": [[0.265, 9.497, 4.201], [7.873, 6.505, 4.825], [3.159, 8.523, 10.022], [6.672, 9.146, 8.088]]}}, "run_times": ["melt and quench on the learned potential PET-MAD-S 1.6 (with VASP's single points, to correct its pressure), 6 runs (98 to 101 atoms): 4,849 to 5,463 s each on 4 vCPUs (Intel Xeon).", "r²SCAN+rVV10 relaxation in VASP, 6 runs (98 to 101 atoms): 441 to 2,024 s each on 16 vCPUs (AMD EPYC, Intel Xeon).", "r²SCAN response to a field in VASP, 4 runs (98 to 101 atoms): 1,974 to 2,741 s each on 16 vCPUs (AMD EPYC, Intel Xeon).", "r²SCAN response to a field in VASP (again, by damped steps, as the Born charges had missed their sum rule), 4 runs (98 to 101 atoms): 2,801 to 4,637 s each on 16 vCPUs (AMD EPYC).", "r²SCAN+rVV10 force constants in VASP, 4 runs (98 to 101 atoms): 495 to 731 s each on 16 vCPUs (AMD EPYC, Intel Xeon).", "r²SCAN+rVV10 elastic constants in VASP, 6 runs (98 to 101 atoms): 940 to 1,422 s each on 16 vCPUs (AMD EPYC, Intel Xeon).", "HSE06 levels in VASP, 4 runs (98 to 101 atoms): 266 to 378 s each on 16 vCPUs (AMD EPYC, Intel Xeon).", "r²SCAN optical spectrum in VASP, 4 runs (98 to 101 atoms): 706 to 853 s each on 16 vCPUs (AMD EPYC, Intel Xeon)."]}